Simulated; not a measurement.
{"formula": "YCBr", "space_group": "C2/m", "property": "Bader charges", "method": {"name": "r²SCAN+rVV10, with Bader's analysis of the density", "program": "our DFT code", "known_error": "In our tests on over 100 crystals, our DFT code's and VASP's mean charges of an element differed by 0.01 e in the median, and by about 0.3 e at most, in perchlorates, where our DFT code's match a calculation with all the electrons."}, "notes": ["A Bader charge is not an oxidation state: in a salt it's usually smaller, and in an alloy it also counts how the atoms share the space.", "Our own script averages the atoms' charges, and gives any maximum of the density on a bond between two like atoms of a non-metal or metalloid to those atoms.", "Electrons between the atoms, as in an electride, count as an atom's unless the density has a maximum there."], "structure": {"cell": {"a": 6.963, "b": 3.767, "c": 9.948, "beta": 99.73}, "sites": [["Y", "4i", 0.0903, 0, 0.3514], ["C", "4i", 0.4123, 0, 0.4614], ["Br", "4i", 0.2981, 0, 0.8396]], "relaxed_in": "r²SCAN+rVV10", "starting_structure": "a calculated one from the Materials Project"}, "values": {"mean_charges_e": {"Y": 1.91, "C": -1.17, "Br": -0.74}, "mean_basin_volumes_Å3": {"Y": 14.4, "C": 14.5, "Br": 35.5}}, "ground_state": {"method": "r²SCAN+rVV10", "program": "our DFT code", "energy_above_hull_meV_per_atom": 0, "magnetic_order": "none"}, "run_times": {"this_property": ["Our DFT code, r²SCAN+rVV10 single point with Bader charges (6 atoms, 735 k-points): 9 s on 16 vCPUs (AMD EPYC)."]}}